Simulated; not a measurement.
{"formula": "Li3SrMnN3", "space_group": "R-3", "property": "surface energy and band edges", "of": {"face": "(0 0 0 1)", "termination": "3 Li, with 3 N at 0.77 Å beneath it as cut"}, "method": {"name": "r²SCAN on a slab, with HSE06 for the band edges that are marked so", "program": "dft", "known_error": "Magnets with a gap are untested, and on ten faces of other crystals ionisation energies were on average 0.8 eV too low in r²SCAN and 0.4 eV off in HSE06, and up to 1.7 and 1.1 too low."}, "notes": ["The slab was started in the crystal's magnetic order, and no other was tried at the face.", "The band edges are the crystal's own, and leave out the face's states in the gap.", "The moments are sizes, for each element's outermost atoms, however deep those lie. Each is within a sphere whose radius is about 0.4 of its atom's shortest bond, so a change in that bond at the face changes the value by that alone.", "The cut breaks 20.4 Li–N (2.13 Å) bonds per nm², for the two new faces together.", "The slab's atoms weren't shaken in DFT, so any distortion that orders the orbitals at the face may have been missed. In our tests with a U on six faces whose ions have a choice of orbitals, shaking lowered two surface energies, by 12 and 23%.", "The slab is bare and stoichiometric. A learned potential (PET-OMat) chose its cut and starting positions, from which r²SCAN relaxed it, with its middle held. A reconstruction may have been missed.", "The remaining notes are on the crystal's structure and ground state.", "r²SCAN can choose the wrong magnetic order, or give one to a crystal that really has none."], "caution": "Some of these results are doubtful; see the notes after them.", "structure": {"cell": {"a": 5.822, "c": 18.981}, "sites": [["Li", "18f", 0.0256, 0.3933, 0.3691], ["Sr", "6c", 0, 0, 0.1625], ["Mn", "6c", 0, 0, 0.4335], ["N", "18f", 0.0052, 0.2945, 0.5903]], "relaxed_in": "r²SCAN", "starting_structure": "a measured one from the Crystallography Open Database", "slab": {"atoms": 48, "thickness_A": 19.0, "surface_cell": {"a": 5.82, "b": 5.82, "gamma": 120.0}}}, "values": {"surface_energy_J_per_m2": 0.59, "ionisation_energy_eV": 2.47, "electron_affinity_eV": 1.08, "ionisation_energy_hse06_eV": 3.32, "electron_affinity_hse06_eV": 0.65, "gap_at_face_eV": 1.12, "empty_surface_states_below_conduction_bottom_eV": 0.27, "tensile_surface_stress_averaged_over_directions_N_per_m": 1.5, "outer_atoms_move_out_from_slab_middle_A": {"Li": -0.03}, "moment_within_spheres_of_topmost_atoms_μB": {"Mn": 1.69}, "their_moment_within_spheres_in_the_crystal_μB": {"Mn": 1.7}}, "ground_state": {"method": "r²SCAN", "program": "dft", "energy_above_hull_meV_per_atom": 0, "magnetic_order": "antiferromagnetic"}, "notes_on_the_results": {"notes": ["Those differ slightly, which adds to the error of any difference between the runs, and can by itself fail a check.", "The lowest of the face's empty states lies only 1.35 eV under the vacuum level, and so may reach well outside the face.", "The remaining notes are on the crystal's structure and ground state.", "Without a U, the gap in r²SCAN of a compound with moments on an open d shell can be several times too narrow."]}, "run_times": {"this_property": ["The learned potential PET-OMat, first guess at the structure, which DFT may not use (16 atoms): 10 s on 4 vCPUs (AMD EPYC).", "The learned potential PET-OMat, screening and relaxations of candidate slabs, 4 runs: from 89 s (at most 96 atoms, 1 face) to 6.2 min (at most 96 atoms, 12 faces) on 16 vCPUs (Intel Xeon), summing to 13 min.", "r²SCAN relaxation in a fixed cell, 8 runs (spin-polarised, cell with vacuum): from 21 s (32 atoms, 9 k-points, 5 steps) to 2.8 min (80 atoms, 12 k-points, 5 steps) on 16 vCPUs (AMD EPYC), summing to 9.1 min.", "r²SCAN single point, 12 runs (spin-polarised): from 12 s (32 atoms, 16 k-points, cell with vacuum) to 2.8 min (80 atoms, 20 k-points, cell with vacuum) on 16 vCPUs (AMD EPYC), summing to 13 min.", "r²SCAN single point (32 atoms, 9 k-points, spin-polarised, cell with vacuum): 31 s on 4 vCPUs (AMD EPYC).", "r²SCAN single point, 3 runs (16 atoms, spin-polarised): from 17 s (4×4×4 k-mesh) to 2.0 min (200 k-points) on 4 vCPUs (Intel Xeon), summing to 3.2 min.", "r²SCAN single point with band energies, 3 runs (spin-polarised, cell with vacuum): from 45 s (48 atoms, 16 k-points, bands at 14 k-points) to 4.2 min (80 atoms, 20 k-points, bands at 22 k-points) on 16 vCPUs (AMD EPYC), summing to 8.2 min.", "r²SCAN single point with band energies (16 atoms, 50 k-points, bands at 1 k-point, spin-polarised): 11 s on 4 vCPUs (AMD EPYC).", "HSE06 single point with band energies (16 atoms, 50 k-points, bands at 2 k-points, spin-polarised): 41 s on 16 vCPUs (AMD EPYC).", "HSE06 single point, 4 runs (spin-polarised, cell with vacuum): from 67 s (32 atoms, 9 k-points) to 7.0 min (32 atoms, 16 k-points) on 16 vCPUs (AMD EPYC), summing to 13 min.", "r²SCAN relaxation in a fixed cell (32 atoms, 9 k-points, spin-polarised, cell with vacuum, 5 steps): 2.1 min on 16 vCPUs (AMD EPYC).", "Together these used 16 vCPU-hours.", "These runs were for 4 cuts of its faces together."]}}